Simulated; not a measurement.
{"formula": "BaEuAg2S2F2", "space_group": "P4mm", "property": "orbital make-up of the electronic states", "method": {"name": "r²SCAN, with Löwdin's projections of the states", "program": "our DFT code", "known_error": "In our tests on 61 crystals, our DFT code and VASP agreed within 0.05 eV on a centre and 1 point on a share nine times in ten, but another choice of orbitals often changes a share by 10 to 60% of itself, and typically moves a centre by 0.1 eV, or by 0.3 for an early metal's d and 0.7 for a metal's p."}, "notes": ["Our DFT code projects the states on free atoms' orbitals, made orthogonal by Löwdin's method, and our own script averages over energy, so counts and shares are approximate.", "A shell's centre is the mean energy of the middle 80% of its filled states, over all its element's atoms, and its marks are the means around their 10% and 90% points. Its count includes its share of the bonds, so a formally empty shell has one too.", "What a shell has below the lowest energy that is counted, as in the 2s bands of N, O and F, is left out, so its count can be short.", "Energies are from the Fermi level, and states are counted down to −12 eV, or −17 for Ba 5p. A shell may have gaps between its marks, so its centre is a mean and needn't be a level. Weight in a distant band can pull a mark far out, and the centre too.", "Densities of states are of both spins, and are converged to about 5%, except beside narrow peaks and in dips. Those at the Fermi level are averaged over about 0.1 eV, so beside a steep edge they take in its tail.", "The rest of the states lies in shells that aren't named, such as most elements' outer s, or in no orbital, as between the atoms. Most metals' empty p shells aren't projected on, so their neighbours' counts and shares take in part of that weight.", "The empty d shell of Ba is projected on for the shares, and not for the counts.", "The d shells of Ba and Eu are wide enough to take in part of the neighbours' states, so their weight in the filled states and at the Fermi level can be too high.", "These states are calculated without spin–orbit coupling, which would split Ba 5p and Eu 4f.", "The remaining notes are on the crystal's structure and ground state.", "r²SCAN can make the volume of a compound of divalent Eu 5% too small.", "r²SCAN can choose the wrong magnetic order in a metal."], "caution": "The crystal's structure or ground state is in some doubt; see the notes after the results.", "structure": {"cell": {"a": 4.129, "c": 9.26}, "sites": [["Ag", "2c", 0.5, 0, 0], ["Ba", "1a", 0, 0, 0.347], ["Eu", "1b", 0.5, 0.5, 0.6735], ["S", "1a", 0, 0, 0.8143], ["S", "1b", 0.5, 0.5, 0.1889], ["F", "2c", 0.5, 0, 0.5241]], "relaxed_in": "r²SCAN", "starting_structure": "a calculated one from the Open Quantum Materials Database"}, "values": {"filled_shells": {"Ag 4d": {"electrons_per_atom": 9.8, "centre_eV": -5.45, "lower_mark_eV": -6.6, "upper_mark_eV": -3.5}, "Ba 5p": {"electrons_per_atom": 5.9, "centre_eV": -14.12, "lower_mark_eV": -14.9, "upper_mark_eV": -12.7}, "Eu 5d": {"electrons_per_atom": 0.8, "centre_eV": -5.68, "lower_mark_eV": -7.4, "upper_mark_eV": -2.6}, "Eu 4f": {"electrons_per_atom": 6.9, "centre_eV": -0.15, "lower_mark_eV": -0.2, "upper_mark_eV": -0.1}, "S 3p": {"electrons_per_atom": 5.0, "centre_eV": -4.22, "lower_mark_eV": -6.5, "upper_mark_eV": -2.6}, "F 2p": {"electrons_per_atom": 5.6, "centre_eV": -6.95, "lower_mark_eV": -7.4, "upper_mark_eV": -6.3}}, "states_at_the_fermi_level_per_eV_per_atom": null, "mean_states_per_eV_per_atom_in_ranges_from_the_fermi_level": {"−1.5 to 0 eV": 0.58, "−0.3 to 0 eV": 2.92, "0 to 0.3 eV": 0.062, "0 to 1.5 eV": 0.21}, "shares_at_the_fermi_level_percent": {"Eu 4f": 96, "S 3p": 1, "Eu 5d": 1, "the rest": 2}, "states_at_the_fermi_level_per_eV_per_atom_of_its_element": null}, "ground_state": {"method": "r²SCAN", "program": "our DFT code", "energy_above_hull_meV_per_atom": 38, "magnetic_order": "ferromagnetic", "kind_of_order_is_decided_in_this_method": false}, "notes_on_the_results": {"notes": ["No value is given for the states at the Fermi level, since the states vary too steeply with energy there for an average to describe them.", "Within 1.5 eV of the Fermi level the density of states, per eV and atom and averaged over about 0.1 eV, is highest (3.82) at −0.15 eV. It stays above half of that from −0.28 to −0.03 eV. Unaveraged, it is under 0.002, as in a gap or a very light band, from about −2.04 to −0.34 eV.", "The remaining notes are on the crystal's structure and ground state.", "The magnetic order is undecided, since the lowest states are too close to rank with confidence.", "r²SCAN puts europium's filled 4f states too high, which often closes a gap, and then makes its magnetic order unreliable. In that functional the crystal's electrons nearly fill whole bands, so the real one may well be a semiconductor."]}, "run_times": {"this_property": ["Our DFT code, r²SCAN single point with density of states, 2 runs (8 atoms, 324 k-points, 1,792-point k-mesh for the density of states, spin-polarised): 78 to 89 s each on 16 vCPUs (Intel Xeon).", "Of these, the runs added for the analysis of the shells (methods run: r²SCAN) used 21 vCPU-minutes.", "Of these, the runs added for the analysis of the Fermi level (methods run: r²SCAN) used 24 vCPU-minutes.", "A calculation may also rest on runs that weren't added for it."]}}